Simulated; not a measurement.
{"formula": "Ir2Al8Ge", "space_group": "C2/m", "property": "Bader charges", "method": {"name": "r²SCAN, with Bader's analysis of an all-electron density by linearised augmented plane waves (LAPW), on the structure that was relaxed by PAW", "program": "The DFT code, after a first analysis in the DFT code", "known_error": "LAPW is used since a first analysis by PAW showed a very flat density between the atoms. There a small change of the density can create, remove or multiply the electrons outside the atoms, and the DFT code warns that even a small error or strain can change an atom's charge by over 1 e. We give no figure for LAPW's own error, and these values are for one functional, one volume and one k-mesh, and for its default basis. A larger basis can still change or remove a faint maximum."}, "notes": ["Sites are numbered by element in the order of the structure's list, and are given only where an element's atoms differ by 0.05 e or more.", "A Bader charge is not an oxidation state: in a salt it's usually smaller, and in an alloy it also counts how the atoms share the space.", "Our own script averages the atoms' charges, and gives any maximum of the density on a bond between two like atoms of a non-metal or metalloid to those atoms.", "Electrons between the atoms, as in an electride, count as an atom's unless the density has a maximum there.", "The values leave out spin–orbit coupling."], "structure": {"cell": {"a": 6.921, "b": 14.267, "c": 4.696, "beta": 132.55}, "sites": [["Ir", "4g", 0, 0.3431, 0], ["Al", "4h", 0, 0.1027, 0.5], ["Al", "4i", 0.4462, 0, 0.6971], ["Al", "8j", 0.2473, 0.3139, 0.7501], ["Ge", "2a", 0, 0, 0]], "relaxed_in": "r²SCAN", "starting_structure": "a calculated one from the Alexandria database"}, "values": {"mean_charges_e": {"Ir": -5.57, "Al": 1.7, "Ge": -1.88}, "charges_of_unlike_sites_e": {"Al1": 1.48, "Al2": 1.82, "Al3": 1.75}, "mean_basin_volumes_Å3": {"Ir": 40.6, "Al": 7.7, "Ge": 25.4}, "electrons_outside_the_atoms_per_formula_unit": 0.57}, "ground_state": {"method": "r²SCAN", "program": "dft", "energy_above_hull_meV_per_atom": 72, "magnetic_order": "none"}, "notes_on_the_results": {"notes": ["The density has maxima away from the nuclei, whose 0.57 electrons per formula unit belong to no atom.", "All the electrons outside the atoms lie on bonds between two Al atoms. It's only by convention that they count as no atom's, since our script would give such a maximum between two Si atoms to those atoms.", "No other run in this record confirms LAPW's figures."]}, "run_times": {"this_property": ["r²SCAN single point with Bader charges (11 atoms, 540 k-points): 20 s on 16 vCPUs (AMD EPYC).", "r²SCAN all-electron LAPW single point with Bader charges (11 atoms, 540 k-points): 9.9 min on 4 vCPUs (Intel Xeon).", "Together these used 45 vCPU-minutes."]}}